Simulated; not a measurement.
{"formula": "K3Cu(CN)4", "space_group": "R3c", "property": "relaxed structure and formation energy", "method": {"name": "r²SCAN", "program": "dft", "known_error": "On compounds other than oxides and halides in our tests, it missed measured formation enthalpies by 0.06 eV per atom and volumes by 1.6% on average. Its competing phases and elements may have used one too. Put on one zero, their energies agreed within 0.13 meV per atom in nine of ten, but about one magnetic run in fifty ended in another state."}, "notes": ["The hull is built from a list of measured and predicted phases of these elements, in the same method. Most of those were relaxed by a learned potential and then loosely by DFT, which in a few left the potential's cell as it was.", "In our tests the cohesive energies of 22 transition metals missed by 0.4 eV per atom on average, and a compound carries its elements' errors in proportion.", "A label such as C1 counts that element's sites, in the structure's order.", "The formation energy is relative to bcc K, fcc Cu, graphite and N₂ molecules.", "Our list of phases has no other structure of this formula, so none was compared.", "The gap in r²SCAN is typically 20 to 30% too narrow, by our tests."], "values": {"formation_energy_eV_per_atom": -0.332, "energy_above_hull_meV_per_atom": 44, "cohesive_energy_eV_per_atom": 5.0, "band_gap_eV": 4.4, "gap_is_direct": true, "least_direct_gap_eV": 4.4, "density_g_per_cm3": 2.07, "volume_Å3_per_atom": 19.05, "magnetic_order": "none", "dimensions_of_bonding": 3, "is_polar": true, "nearest_neighbours_Å": {"C–N": 1.17, "Cu–C": 1.93, "K–N": 2.8}, "neighbours": {"K": "5 N at 2.80 to 3.03 Å and 4 C at 3.00 to 3.28 Å [1 more N at 3.51 Å]", "Cu": "4 C (3 at 1.93 and 1 at 1.95 Å) [CuC₄ tetrahedron]", "C1": "1 N at 1.17 Å, 1 Cu at 1.95 Å (N–C–Cu 180°) and 3 K at 3.28 Å", "C2": "1 N at 1.17 Å, 1 Cu at 1.93 Å (N–C–Cu 175°) and 3 K (1 at 3.00, 1 at 3.11 and 1 at 3.27 Å)", "N1": "1 C at 1.17 Å and 3 K at 3.03 Å", "N2": "1 C at 1.17 Å and 4 K at 2.80 to 3.02 Å"}, "shortest_distances_of_other_pairs_Å": {"K–Cu": 3.78, "K–K": 3.99}, "lowest_mixture_of_other_formulas": [{"formula": "K2CN2", "space_group": "C2/m", "share_of_atoms": 0.521, "formation_energy_eV_per_atom": -0.598, "structure_is_from": "the Materials Project"}, {"formula": "KC2N3", "space_group": "P2_1/c", "share_of_atoms": 0.25, "formation_energy_eV_per_atom": -0.256, "structure_is_from": "the Materials Project"}, {"formula": "C", "share_of_atoms": 0.146}, {"formula": "Cu", "share_of_atoms": 0.083}], "energy_above_that_mixture_meV_per_atom": 44}, "measured": ["Measured: density 2.03 g/cm³."], "structure": {"cell": {"a": 9.64, "c": 17.042}, "sites": [["K", "18b", 0.044, 0.4275, 0], ["Cu", "6a", 0, 0, 0.0567], ["C", "6a", 0, 0, 0.1712], ["C", "18b", 0.0171, 0.1971, 0.5198], ["N", "6a", 0, 0, 0.2399], ["N", "18b", 0.0107, 0.3803, 0.1684]], "relaxed_in": "r²SCAN", "before_relaxation": {"source": "a calculated one from the Materials Project", "space_group": "R3c", "cell": {"a": 9.899, "c": 17.124}, "sites": [["K", "18b", 0.0497, 0.4419, 0], ["Cu", "6a", 0, 0, 0.0601], ["C", "6a", 0, 0, 0.1746], ["C", "18b", 0.0273, 0.198, 0.5231], ["N", "6a", 0, 0, 0.2437], ["N", "18b", 0.0116, 0.3933, 0.1703]]}}, "notes_on_the_results": {"notes": ["DFT reaches this structure both by itself and after a learned potential has taken the relaxation's first steps. No distortion of lower symmetry was looked for, except any that an order of spins or orbitals brings, so the crystal may be unstable against one.", "The relaxed crystal is itself among the listed phases, one from the Materials Project, and the Materials Project or the COD lists a sample in its space group.", "No moments survive from a start with parallel spins.", "The band gap is direct, at Γ. The valence bands are as high at the zone-boundary point k = (0, 0.5, 1), to within 0.01 eV. Here k is in the reciprocal axes of the conventional cell."]}, "run_times": {"relaxation_and_ground_state": ["The learned potential PET-MAD, first guess at the structure, which DFT may not use (24 atoms): 11 s on 4 vCPUs (Intel Xeon).", "r²SCAN single point, 3 runs (24 atoms): from 22 s to 40 s (both of those: 3×3×3 k-mesh, spin-polarised) on 4 vCPUs (AMD EPYC), summing to 98 s.", "r²SCAN relaxation, 2 runs (24 atoms, 3×3×3 k-mesh): 12 s (6 steps) and 13 s (5 steps) on 16 vCPUs (AMD EPYC).", "r²SCAN single point with band energies, 2 runs (24 atoms, 3×3×3 k-mesh): 9 s (bands at 17 k-points) and 14 s (bands at 43 k-points) on 16 vCPUs (AMD EPYC).", "Together these used 20 vCPU-minutes."]}}